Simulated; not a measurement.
{"formula": "Mn2CoRh9", "space_group": "P4/mmm", "property": "altermagnetism and spin splitting", "method": {"name": "r²SCAN", "program": "dft", "known_error": "Its classing of a given order agreed with a second analysis for all 137 antiferromagnets in our tests, so it is as sure as the calculated order and structure."}, "notes": ["In the calculated order, spins are opposed in all of the Co–Mn pairs at 3.77 Å and in none of the Co–Co pairs at 3.78 Å. The real crystal's pattern can be another.", "The remaining notes are on the crystal's structure and ground state.", "r²SCAN puts the magnetic metals Cr, Fe and Co too low in energy beside many of their compounds, so one that has been made can seem unstable, most of all where that element is among its competing phases.", "r²SCAN can give a metal moments that are too large, or that the real one lacks, and can choose the wrong order."], "values": {"is_altermagnet": false, "largest_spin_moment_within_a_sphere_μB": 3.71}, "structure": {"cell": {"a": 3.781, "c": 11.368}, "sites": [["Mn", "2g", 0, 0, 0.3314], ["Co", "1a", 0, 0, 0], ["Rh", "1c", 0.5, 0.5, 0], ["Rh", "2e", 0, 0.5, 0.5], ["Rh", "2h", 0.5, 0.5, 0.3323], ["Rh", "4i", 0, 0.5, 0.1623]], "relaxed_in": "r²SCAN", "starting_structure": "a calculated one from the Alexandria database"}, "ground_state": {"method": "r²SCAN", "program": "dft", "energy_above_hull_meV_per_atom": 20, "magnetic_order": "antiferromagnetic"}, "notes_on_the_results": {"notes": ["It isn't an altermagnet, since a translation takes one spin's atoms to the other's, which makes the two spins' bands the same at every k-point. None of the orders that were searched is one."]}}